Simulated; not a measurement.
{"formula": "Cs2LiScBi2", "space_group": "Ibam", "property": "Bader charges", "method": {"name": "r²SCAN+rVV10, with Bader's analysis of the density", "program": "our DFT code", "known_error": "In our tests on over 100 crystals, our DFT code's and VASP's mean charges of an element differed by 0.01 e in the median, and by about 0.3 e at most, in perchlorates, where our DFT code's match a calculation with all the electrons."}, "notes": ["A Bader charge is not an oxidation state: in a salt it's usually smaller, and in an alloy it also counts how the atoms share the space.", "Our own script averages the atoms' charges, and gives any maximum of the density on a bond between two like atoms of a non-metal or metalloid to those atoms.", "The values leave out spin–orbit coupling.", "The remaining notes are on the crystal's structure and ground state.", "With spin–orbit coupling a gap in r²SCAN+rVV10 is usually too narrow, so it needn't be nearer the real one than the gap without."], "caution": "The crystal's structure or ground state is in some doubt; see the notes after the results.", "values": {"mean_charges_e": {"Cs": 0.68, "Li": 0.87, "Sc": 1.51, "Bi": -1.87}, "mean_basin_volumes_Å3": {"Cs": 42.8, "Li": 4.6, "Sc": 14.6, "Bi": 61.8}}, "structure": {"cell": {"a": 7.259, "b": 17.341, "c": 7.276}, "sites": [["Cs", "8j", 0.2233, 0.1783, 0], ["Li", "4a", 0, 0, 0.25], ["Sc", "4b", 0.5, 0, 0.25], ["Bi", "8j", 0.2371, 0.4123, 0]], "relaxed_in": "r²SCAN+rVV10", "starting_structure": "a calculated one from the Alexandria database"}, "ground_state": {"method": "r²SCAN+rVV10", "program": "our DFT code", "energy_above_hull_meV_per_atom": 0, "magnetic_order": "none"}, "notes_on_the_results": {"notes": ["The remaining notes are on the crystal's structure and ground state.", "Spin–orbit coupling narrows the gap in r²SCAN+rVV10 little, if at all. In our tests on such compounds of Pb, Bi or Po, that gap was typically 20 to 30% narrower than HSE06's, which may itself be too wide."]}, "run_times": {"this_property": ["Our DFT code, r²SCAN+rVV10 single point with Bader charges (12 atoms, 75 k-points): 43 s on 4 vCPUs (Intel Xeon)."]}}